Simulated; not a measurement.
{"formula": "Sr2FeTcO6", "space_group": "I4/m", "property": "orbital make-up of the electronic states", "method": {"name": "r²SCAN+U (U = 2.5 eV on Fe), with Löwdin's projections of the states", "program": "our DFT code", "known_error": "In our tests on eleven compounds of Cr to Ni, VASP's U, which acts on other orbitals than our DFT code's, gave the d states 1 to 9 points more of the valence edge, in one made the lowest empty state another band's, and moved the d states' centre up by up to 0.4 eV and the anion's p down by up to 0.6 in the five where those were compared, while another choice of orbitals often changes a share by 10 to 60% of itself."}, "notes": ["Our DFT code projects the states on free atoms' orbitals, made orthogonal by Löwdin's method, and our own script averages over energy, so counts and shares are approximate.", "A shell's centre is the mean energy of the middle 80% of its filled states, over all its element's atoms, and its marks are the means around their 10% and 90% points. Its count includes its share of the bonds, so a formally empty shell has one too.", "What a shell has below the lowest energy that is counted, as in the 2s bands of N, O and F, is left out, so its count can be short.", "Energies are from the Fermi level, and states are counted down to −12 eV. A shell may have gaps between its marks, so its centre is a mean and needn't be a level. Weight in a distant band can pull a mark far out, and the centre too.", "The U lowers the filled states of the shell that it acts on and raises the empty ones, so these figures depend on its size.", "Densities of states are of both spins, and are converged to about 5%, except beside narrow peaks and in dips. Those at the Fermi level are averaged over about 0.1 eV, so beside a steep edge they take in its tail.", "The rest of the states lies in shells that aren't named, such as most elements' outer s, or in no orbital, as between the atoms. Most metals' empty p shells aren't projected on, so their neighbours' counts and shares take in part of that weight.", "The empty d shell of Sr is projected on for the shares, and not for the counts.", "The d shell of Sr is wide enough to take in part of the neighbours' states, so its weight at the Fermi level can be too high.", "The remaining notes are on the crystal's structure and ground state.", "r²SCAN+U can choose the wrong magnetic order, or give one to a crystal that really has none."], "caution": "The crystal's structure or ground state is in some doubt; see the notes after the results.", "structure": {"cell": {"a": 5.535, "c": 7.921}, "sites": [["Sr", "4d", 0, 0.5, 0.25], ["Fe", "2a", 0, 0, 0], ["Tc", "2b", 0, 0, 0.5], ["O", "4e", 0, 0, 0.2539], ["O", "8h", 0.2233, 0.2845, 0]], "relaxed_in": "r²SCAN+U (U = 2.5 eV on Fe)", "starting_structure": "a guess, made by putting other elements into another crystal's structure, and relaxing or resizing it with learned potentials"}, "values": {"filled_shells": {"Fe 3d": {"electrons_per_atom": 5.7, "centre_eV": -6.56, "lower_mark_eV": -8.1, "upper_mark_eV": -2.6}, "Tc 4d": {"electrons_per_atom": 4.6, "centre_eV": -4.76, "lower_mark_eV": -7.0, "upper_mark_eV": -0.3}, "O 2p": {"electrons_per_atom": 5.1, "centre_eV": -3.82, "lower_mark_eV": -6.5, "upper_mark_eV": -2.0}}, "states_at_the_fermi_level_per_eV_per_atom": 0.3, "mean_states_per_eV_per_atom_in_ranges_from_the_fermi_level": {"−1.5 to 0 eV": 0.17, "−0.3 to 0 eV": 0.31, "0 to 0.3 eV": 0.28, "0 to 1.5 eV": 0.2}, "shares_at_the_fermi_level_percent": {"Tc 4d": 51, "O 2p": 42, "Sr 4d": 3, "Fe 3d": 2, "the rest": 2}, "states_at_the_fermi_level_per_eV_per_atom_of_its_element": {"Sr 4d": 0.044, "Fe 3d": 0.068, "Tc 4d": 1.55, "O 2p": 0.21}}, "ground_state": {"method": "r²SCAN+U", "program": "our DFT code", "energy_above_hull_meV_per_atom": 0, "magnetic_order": "ferrimagnetic"}, "notes_on_the_results": {"notes": ["Within 1.5 eV of the Fermi level the density of states, per eV and atom and averaged over about 0.1 eV, is highest (0.68) at the upper end of that range. Unaveraged, it is under 0.002, as in a gap or a very light band, from about +0.43 to +1.08 eV.", "The remaining notes are on the crystal's structure and ground state.", "The Tc ions lie on a symmetry axis and, by a rough count from the net moment, may have their d level partly filled. Uniform strains that split it led to no clearly lower state, but no run started from a Jahn–Teller distortion that alternates from ion to ion. So r²SCAN+U could have missed a gap that needs such a distortion, or an order of the orbitals or charges.", "The electrons with a U may settle in several states, and this is the lowest that a search found in this cell.", "The crystal comes out as a metal with its U, which suits insulators: a U favours moments, and an order of charges or orbitals that would open a gap can be missed."]}, "run_times": {"this_property": ["Our DFT code, r²SCAN+U single point with density of states, 2 runs (10 atoms, 9×9×9 k-mesh, 17×17×17 k-mesh for the density of states, spin-polarised): 54 to 90 s each on 16 vCPUs.", "Of these, the runs added for the analysis of the shells (methods run: r²SCAN+U) used 14 vCPU-minutes.", "Of these, the runs added for the analysis of the Fermi level (methods run: r²SCAN+U) used 24 vCPU-minutes.", "A calculation may also rest on runs that weren't added for it."]}}